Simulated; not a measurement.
{"formula": "La2YRhPd2Sn3", "space_group": "Amm2", "property": "band gap", "method": {"name": "HSE06, without phonons or spin–orbit coupling", "program": "dft", "known_error": "In our tests HSE06 closed several narrow gaps, of up to 0.3 eV, and an optical one of 0.75 eV. A zero can also be false where the real crystal has a lower symmetry."}, "values": {"band_gap_eV": 0.0, "band_gap_with_spin_orbit_eV": null}, "structure": {"cell": {"a": 4.129, "b": 13.231, "c": 7.574}, "sites": [["La", "4d", 0, 0.2061, 0], ["Y", "2a", 0, 0, 0.3871], ["Rh", "2a", 0, 0, 0.7865], ["Pd", "4e", 0.5, 0.1623, 0.2936], ["Sn", "2b", 0.5, 0, 0.0425], ["Sn", "4e", 0.5, 0.1212, 0.666]], "relaxed_in": "r²SCAN", "starting_structure": "a calculated one from the Open Quantum Materials Database"}, "ground_state": {"method": "r²SCAN", "program": "dft", "energy_above_hull_meV_per_atom": 12, "band_gap_eV": 0.0, "band_gap_with_spin_orbit_eV": 0.0, "magnetic_order": "none"}, "notes_on_the_results": {"notes": ["HSE06 with spin–orbit coupling wasn't run, since so plain a metal would have no gap with it either."]}, "run_times": {"this_property": ["HSE06 single point with band energies (9 atoms, 64 k-points, bands at 6 k-points): 33 s on 16 vCPUs (AMD EPYC)."]}}